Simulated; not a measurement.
{"formula": "Ni2HfGe", "space_group": "Cmcm", "property": "plasma frequency and Fermi velocity", "method": {"name": "r²SCAN", "program": "The DFT code and BoltzTraP2 26.3.1", "known_error": "In our tests on 28 metals, its plasma frequencies missed the measured ones by 13% in the median and were mostly too high, most of all in the magnets Fe and FeSn, at 1.7 and 2.6 times the measured."}, "notes": ["BoltzTraP2 interpolated the bands from 2019 irreducible k-points. The sums over the Fermi surface are at 300 K, without spin–orbit coupling. The plasma frequency is Drude's, unscreened. All electrons are taken to have one mean free path λ, which isn't calculated. Correlations that make electrons heavier are left out."], "structure": {"cell": {"a": 3.625, "b": 9.54, "c": 6.476}, "sites": [["Ni", "8f", 0, 0.1292, 0.0551], ["Hf", "4c", 0, 0.4434, 0.25], ["Ge", "4c", 0, 0.7272, 0.25]], "relaxed_in": "r²SCAN", "starting_structure": "a calculated one from the Alexandria database"}, "values": {"plasma_frequency_eV": 3.99, "rms_fermi_velocity_1e5_m_per_s": 3.79, "resistivity_times_mean_free_path_1e-16_ohm_m2": 12.4, "lowest_plasma_frequency_eV": 2.64, "highest_plasma_frequency_eV": 5.2, "resistivity_times_mean_free_path_along_best_axis_1e-16_ohm_m2": 8.16, "resistivity_times_mean_free_path_along_worst_axis_1e-16_ohm_m2": 22.9}, "ground_state": {"method": "r²SCAN", "program": "dft", "energy_above_hull_meV_per_atom": 69, "magnetic_order": "none"}, "notes_on_the_results": {"notes": ["The plasma frequency is 5.20 eV along a, 3.69 along c and 2.64 along b, with a root mean square of 3.99. On their own k-mesh, these sums have 0.59 states per eV and atom at the Fermi level.", "The resistivity times λ is 8.16 × 10⁻¹⁶ Ω m² along a, 13.4 along c and 22.9 along b, with a harmonic mean of 12.4."]}, "run_times": {"this_property": ["r²SCAN single point with band energies (8 atoms, 384 k-points, bands at 144 k-points): 23 s on 4 vCPUs (AMD EPYC).", "r²SCAN single point with band energies, 7 runs (8 atoms, 384 k-points): from 13 s (bands at 310 k-points) to 20 s (bands at 1,010 k-points) on 16 vCPUs (AMD EPYC), summing to 1.9 min.", "BoltzTraP2, band interpolation and Boltzmann transport, 4 runs (8 atoms, 5 bands): from 5 s (144 irreducible k-points) to 30 s (2,019 irreducible k-points) on 4 vCPUs (AMD EPYC), summing to 48 s.", "Together these used 34 vCPU-minutes."]}}